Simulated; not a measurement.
{"title": "Selective deposition: RuO₄ [ruthenium tetroxide] on a layer of the inhibitor EtSH [ethanethiol] on bare TiN(100)", "layer": {"each_molecule_binds_by": "EtSH → C₂H₅S* + ½ H₂", "note": "The layer is taken as given here, whether or not it would form and last at a process's temperature."}, "notation": "A star marks what is bound to the surface, and an inhibitor's group is written as its formula in square brackets.", "series": [{"series": "Selective deposition: RuO₄ [ruthenium tetroxide] on a layer of EtSH [ethanethiol] on each surface", "what_changes": "the surface"}, {"series": "Selective deposition: each precursor on a layer of EtSH [ethanethiol] on bare TiN(100)", "what_changes": "the precursor"}, {"series": "Selective deposition: RuO₄ [ruthenium tetroxide] on a layer of each inhibitor on bare TiN(100)", "what_changes": "the inhibitor"}], "method": {"slab": "The slab was cut from the bulk crystal, with 4 atomic layers. The lowest 2 are held at the bulk's places. Its pattern was then repeated in a wider cell. Learned potentials proposed the layer's packing. For this record DFT relaxed all but the 80 held atoms of the slab's 232 (Ti₈₀C₁₈H₄₅N₈₀S₉), in a periodic cell of 13.36 by 13.36 Å at 90° (1.78 nm²) that is 27.5 Å high. Those atoms and that height are the full layer's.", "dft": "Plane-wave PAW DFT, with a cutoff of 540 eV (around which the plane waves fade out), a 2×2 mesh of k-points shifted from Γ by 0.5 and 0.5 of a step, Gaussian smearing of 0.2 eV and a dipole correction. Each gas is one molecule in a box, at the same cutoff. Structures were converged on r²SCAN+rVV10's own forces, to 0.05 eV/Å, or at worst 0.1, unless a doubt says otherwise, by our optimiser, in which a learned potential only chooses the next point. Each energy is then a single point with a search for lower electronic states, magnetic ones included. The values in optB88-vdW and rev-vdW-DF2 are such single points on r²SCAN+rVV10's structures, and not those methods' own minima or saddles.", "search": "The structures were proposed by the potential PET-MAD (PET-MAD-S 1.6, learned from r²SCAN without spin), with D3(BJ) added. For binding, the whole precursor was dropped on the layer from up to 24 starts, and the lowest were briefly annealed with the layer. A reaction's own start counts as bound too, unless the potential's way in to it has a hump that would hinder it. A lower start behind such a hump is noted, or listed as a reaction if it binds by over 1.8 eV. Each search's energies count from the lowest, in DFT, of a few forms of the layer alone, among them any lower one that it had itself made. These reactions were searched, unless a note says otherwise: the sort that is fastest on the clean face and up to two others, at the roomiest places that the layer leaves, and the likeliest of a few sorts of attack on the inhibitor. For each, the precursor was lowered into the layer from up to 24 starts, held with its bonds half made, and annealed. The lowest structures were climbed to saddles, or scanned along those bonds. Where the top was low, the precursor was also drawn back out by stages, to look for a higher point on its way in. DFT then converged the best path's top and its products, but didn't follow the path between them. A saddle has a negative curvature in DFT along the reacting bonds, and may have soft unstable motions besides. Where none was reached, the top is a structure that springs held, without the springs' energy, which can lie above or below the true saddle. Where the way in has a top too, the values are for the one whose free energy at 500 K is estimated to be higher, and each rate takes whichever is higher by its own method and temperature. A second learned potential also annealed some of the best structures, and its structure is used where DFT found that clearly lower. A lower pose or path, or another reaction altogether, may exist.", "warnings": "The optimiser's points go through the program's interface for dynamics, which can warn of a trajectory's energy whenever the search jumps to an unrelated structure. A real change of electronic state at a given structure shows against its single point, and is then listed as a doubt.", "states": "All of these are r²SCAN+rVV10's, unless a key names another method. An atom's number is its place in the cell, and a bonded neighbour is any atom within about 1.3 times the sum of the covalent radii, which at a saddle can be a mere contact. Energies count from the surface before the step, with any arriving gas far away. Atoms' moments are Hirshfeld's. The dipole is the whole cell's, and is positive where its positive end is on top. The room above a site is the mean distance to the inhibitors' nearest heavy atom from points 1.5, 3 and 4.5 Å above it, each counted up to 6 Å. Positions are those of the precursor and the atoms that hold it, with the vacuum along +z.", "rates": "Rates are by transition-state theory, from each named method's energies on r²SCAN+rVV10's structures, with a value for each temperature. The spread is the range of the methods' logarithms. rev-vdW-DF2 and optB88-vdW are close kin, so their agreement shows little. Gases are ideal, with their translation, rigid rotation, symmetry number and spin. Vibrations from the clean face are r²SCAN+rVV10's harmonic ones for the same sort of state without the inhibitor, so they leave out any entropy that crowding takes. Estimated vibrations come from a rule of ours, which turns a gas's rigid motions into soft vibrations and is fitted to calculated ones, so their prefactors are only typical ones. On 919 calculated states, most of them outside that fit, it misses the free energy's thermal part by 12% on average (about 13-fold in a rate at 280 °C), and by far more with bulky ligands, so it's shifted to match a like calculated state where there is one. Every site is taken to cover 0.2 nm², to match the calculated one, to ignore its neighbours and to trap each molecule that strikes it while it's empty. Desorption follows from that by detailed balance. “At once” marks a constant over kT/h, about 10¹³ s⁻¹, where this theory fails and no spread is given. A reaction's rate is how fast an unreacted site is converted for good, if that were its only reaction. A product can fall back until its by-product leaves, or until a further step uses it up, which is assumed to take a second. Only the time that a site spends unreacted is counted, so a rate can exceed that step's. The rate includes the wait for a molecule, so it can't exceed the collisions, and methods that all reach that limit may still differ on the barrier. Tunnelling, other conformers and a weakly bound molecule's free gliding are left out, so the spread isn't the whole error. These are single steps on an ideal face, and not rates of growth."}, "known_errors": ["This method's transition states missed our check against measurements: r²SCAN+rVV10 put 18 of 19, mostly of small molecules on silicon and metals, lower against the gas than experiments do, and was off by 0.38 eV on average (76% of their mean size, or 3.7 decades in a rate at 250 °C), and rev-vdW-DF2 by 0.30 eV (59%). A second check judged r²SCAN+rVV10's mean errors by pass marks that we fixed beforehand. Its measurements are mostly of small molecules, and its desorptions mostly of weakly bound ones, near 200 K. The 55 free-energy barriers to desorption from metals were 22% off, mostly too high, which passes, but is no better than guessing one value for all (rev-vdW-DF2 was 30% off, mostly too low, and misses). Without Au and Ag r²SCAN+rVV10's error is 32%, which would miss. The 31 on bare oxides and graphite were 18% off, which passes (rev-vdW-DF2 was 29% off, and misses). The 20 prefactors of desorption were 1.5 decades off, mostly too high, which only just passes, but is no better than guessing one value for all. The 16 free-energy barriers to a first reaction on metals were 26% off, mostly too low, which misses (rev-vdW-DF2 was 26% off, mostly too low, and misses). The 14 free-energy barriers to a layer's decomposition on metals were 51% off, mostly too high, which misses, and is no better than guessing one value for all (rev-vdW-DF2 was 50% off, and misses). The worst was four times too high, in a perfect layer that left its fragments no free site, and 3 more layers gave no value. The 10 chances that a precursor reacts at a collision were 4.2 decades off, too high in 8, which misses, and is no better than guessing one value for all (rev-vdW-DF2 was 4.0 decades off, too high in 8, and misses). About half of those references are our estimates from the dose that saturates a face, whereas the calculation is for its best site. The 12 chances that H₂ or CH₄ reacts at a collision with a metal were 1.6 decades off, too high in 12, which passes (rev-vdW-DF2 was 1.0 decades off, too high in 10, and passes). The 43 full layers' densities were 27% off, which misses. On metals the outcome was right for 42 of 43 molecules that react on heating, and 18 of 27 that leave whole, which misses. Another 5 of its slowest cases hadn't ended. No rate was checked for a precursor of Mo, Ru or Hf, on a native oxide, or for any precursor on a layer.", "The layer is one packing in a small periodic cell, on an ideal slab, and a missing molecule repeats in every cell. A real layer has a range of gaps, and boundaries and dirt, and can spread aside to make room. A co-reactant can also change it, as by hydrolysing a silane's remaining ligands. So these numbers don't say whether a real film grows. No barrier in a layer has been checked against a measurement.", "Forty cases on layers were searched again, from another seed and with twice the effort. In r²SCAN+rVV10, 76 bound states moved by 0.06 eV on average (5% of the binding), and three were lower by 0.2 to 0.9 eV. 126 reactions' tops moved by 0.15 eV (13% of their mean distance from the gas's level): 12 were lower by 0.2 to 1.3 eV, and 14 higher by 0.2 to 1.0. So the fastest rate at 250 °C moved over a hundredfold on 17 of 75 faces. Both searches share their potentials and their rules for sites, and can miss the same path.", "Outside the rates, energies are electronic ones, extrapolated to no smearing, with no zero-point, thermal or entropy terms and no spin–orbit coupling. They hold for this slab and coverage, and the slab's size wasn't varied for this case.", "These are calculated steps on ideal slabs, and no forecast of whether or where a film grows, even where the methods agree. A rule that we built on such steps called 22 of 50 published cases of selective deposition rightly (44%), where always saying “no selectivity” gets 25."], "on_the_full_layer": {"the_layer_alone": {"room_above_the_roomiest_site_Å": 2.4, "work_function_eV": 4.13, "dipole_e_Å": -1.6}, "binding": {"doubts": ["Some of these results are doubtful; see the notes after them."], "value": {"quantity": "adsorption energy of the whole precursor, which is negative where it binds", "eV": {"r²SCAN+rVV10": -0.72, "optB88-vdW": -0.74, "rev-vdW-DF2": -0.57}, "agreement": "The slab's 3 methods with dispersion agree on the sign, and span 0.17 eV, or 24% of r²SCAN+rVV10's value."}, "held_by": "the charge that it has traded with the surface, with no bond or hydrogen bond, going by distances", "shortest_distances_Å": {"its O to an inhibitor's H": 2.46}, "height_of_its_Ru_above_the_undisturbed_layer's_highest_heavy_atom_Å": 1.5, "bader_charge_of_the_bound_molecule_e": -0.45, "notes_on_the_results": {"doubts": ["The bound precursor is partly or wholly an ion, with no bond to the face or the layer. Such ions repel, so this binding holds only for about one to a cell, and doesn't show that they would fill the sites. No hybrid checked that transfer of charge, which semilocal functionals tend to overstate."]}}, "reactions": [{"sort": "scission of its Ru–O bond", "equation": "RuO₄ → RuO₃* + O*"}], "not_searched": ["No further reaction was searched, since in the learned potential the precursor reacts freely with the face itself."], "rates": {"celsius": [150, 250, 350], "gas_pressure_Pa": 10, "log10_collisions_with_a_site_per_second": [4.3, 4.3, 4.2], "the_whole_molecule": {"vibrations": "estimated", "entropy_of_adsorption_J_per_mol_K_at_250_C_and_1_bar": -141, "desorption": {"log10_prefactor_per_second_at_250_C": 15.4, "arrhenius_activation_energy_eV_at_250_C": {"r²SCAN+rVV10": 0.61, "rev-vdW-DF2": 0.46, "optB88-vdW": 0.62}, "log10_rate_constant_per_second": {"r²SCAN+rVV10": [8.1, 9.6, 10.5], "rev-vdW-DF2": [9.9, 11.0, 11.7], "optB88-vdW": [8.0, 9.4, 10.4], "spread": [1.9, 1.6, 1.3]}}, "log10_share_of_sites_taken_if_it_did_not_react": {"r²SCAN+rVV10": [-3.8, -5.3, -6.3], "rev-vdW-DF2": [-5.6, -6.7, -7.5], "optB88-vdW": [-3.7, -5.2, -6.1], "spread": [1.9, 1.5, 1.4]}}, "reactions": [{"equation": "RuO₄ → RuO₃* + O*"}]}}, "on_the_layer_with_one_molecule_missing": {"the_layer_alone": {"room_above_the_roomiest_site_Å": 3.3, "work_function_eV": 4.16, "dipole_e_Å": -1.63}, "binding": {"value": {"quantity": "adsorption energy of the whole precursor, which is negative where it binds", "eV": {"r²SCAN+rVV10": -6.78, "optB88-vdW": -6.02, "rev-vdW-DF2": -5.64}, "agreement": "The slab's 3 methods with dispersion agree on the sign, and span 1.14 eV, or 17% of r²SCAN+rVV10's value."}, "held_by": "bonding of its O to the face's Ti and bonding of its Ru to an inhibitor's S", "shortest_distances_Å": {"its O to the face's Ti": 1.72}, "height_of_its_Ru_above_the_undisturbed_layer's_highest_heavy_atom_Å": -1.9, "bader_charge_of_the_bound_molecule_e": -1.75}, "reactions": [{"sort": "scission of its Ru–O bond", "equation": "RuO₄ → RuO₃* + O*", "outcome": "DFT converged a saddle, which in the learned potential leads from the whole precursor to the products.", "doubts": ["Some of these results are doubtful; see the notes after them."], "values": [{"quantity": "energy of the saddle, from the layer and the gas apart", "eV": {"r²SCAN+rVV10": -5.65, "optB88-vdW": -4.91, "rev-vdW-DF2": -4.4}, "agreement": "The slab's 3 methods with dispersion agree on the sign, and span 1.25 eV, or 22% of r²SCAN+rVV10's value."}, {"quantity": "barrier, from the bound precursor to the saddle", "eV": {"r²SCAN+rVV10": 1.14, "optB88-vdW": 1.11, "rev-vdW-DF2": 1.25}, "agreement": "The slab's 3 methods with dispersion span 0.14 eV, or 12% of r²SCAN+rVV10's value."}, {"quantity": "that top less the same reaction's on the clean face, each from its own reactants apart, in its own cell and at its own best site, which needn't be the same one", "eV": {"r²SCAN+rVV10": 1.34, "optB88-vdW": 1.15, "rev-vdW-DF2": 1.22}, "agreement": "The slab's 3 methods with dispersion agree on the sign, and span 0.19 eV, or 14% of r²SCAN+rVV10's value."}, {"quantity": "reaction energy with all the products on the surface, from the layer and the gas apart", "eV": {"r²SCAN+rVV10": -5.9, "optB88-vdW": -5.15, "rev-vdW-DF2": -4.64}, "agreement": "The slab's 3 methods with dispersion agree on the sign, and span 1.26 eV, or 21% of r²SCAN+rVV10's value."}], "notes": ["optB88-vdW's values are less sure, since the program warned of the reaction's top and the products on the surface (density in vacuum).", "rev-vdW-DF2's values are less sure, since the program warned of the reaction's top and the products on the surface (density in vacuum)."], "states": [{"state": "the reaction's top", "energy_eV": -5.65, "lengths_Å": {"Ru225–O226": 2.4, "Ru225–Ti131": 3.11, "O226–Ti131": 2.04}, "height_of_its_Ru_above_the_undisturbed_layer's_highest_heavy_atom_Å": -2.4, "bonded_neighbours_Å": {"Ti131": "N154 2.04, N111 2.06, N148 2.06, N155 2.10, N149 2.20, O226 2.04", "Ru225": "O228 1.70, O227 2.04, O229 2.04, N148 2.15", "O226": "Ti132 1.76, Ti131 2.04"}, "bader_charges_e": {"Ti131": 1.92, "Ru225": 1.29, "O226": -1.07}, "moments_muB": {"cell": 1.27, "Ti131": 0.03, "Ru225": 0.77, "O226": 0.01}, "work_function_eV": 4.38, "dipole_e_Å": -1.88}, {"state": "the products on the surface", "energy_eV": -5.9, "lengths_Å": {"Ru225–O226": 3.0, "Ru225–Ti131": 3.43, "O226–Ti131": 2.02}, "height_of_its_Ru_above_the_undisturbed_layer's_highest_heavy_atom_Å": -2.3, "bonded_neighbours_Å": {"Ti131": "O226 2.02, N154 2.04, N111 2.08, N148 2.08, N155 2.13, N149 2.19", "Ru225": "O228 1.68, O229 1.94, O227 1.95, N148 2.32", "O226": "Ti132 1.72, Ti131 2.02"}, "bader_charges_e": {"Ti131": 1.96, "Ru225": 1.31, "O226": -1.02}, "moments_muB": {"cell": 0.92, "Ti131": -0.01, "Ru225": 0.65, "O226": 0.01}, "work_function_eV": 4.35, "dipole_e_Å": -1.85}], "positions_Å": {"the reaction's top": "N111 7.99 10.67 10.22; Ti126 6.68 13.44 12.66; Ti130 5.28 9.29 12.68; Ti131 7.92 10.59 12.27; Ti132 9.73 11.63 13.73; N148 6.01 11.34 12.32; N149 8.67 12.66 12.28; N154 7.34 8.63 12.28; N155 9.95 10.00 12.31; Ru225 5.87 11.41 14.46; O226 8.21 10.92 14.27; O227 5.49 9.41 14.39; O228 5.03 11.58 15.93; O229 6.66 13.29 14.38"}, "notes_on_the_results": {"doubts": ["The search moved inhibitors by up to 2.0 Å across the face, and the energies include that. No barrier to those moves was calculated, so the layer may block more than this shows.", "The program warned of the electronic state or energy of the reaction's top (density in vacuum).", "Bonds that the equation doesn't show have changed in the reaction's top (Ru225–O227 and Ru225–O229 parted), and its energy includes that.", "The program warned of the electronic state or energy of the products on the surface (density in vacuum)."]}}], "not_searched": ["No further reaction was searched, since in the learned potential the precursor reacts freely with the face itself."], "note_on_the_rates": "The bound precursor hardly leaves at these temperatures, so its metal is taken up however slowly it then reacts.", "rates": {"celsius": [150, 250, 350], "gas_pressure_Pa": 10, "log10_collisions_with_a_site_per_second": [4.3, 4.3, 4.2], "the_whole_molecule": {"vibrations": "estimated", "entropy_of_adsorption_J_per_mol_K_at_250_C_and_1_bar": -187, "desorption": {"log10_prefactor_per_second_at_250_C": 17.8, "arrhenius_activation_energy_eV_at_250_C": {"r²SCAN+rVV10": 6.75, "rev-vdW-DF2": 5.62, "optB88-vdW": 6.0}, "log10_rate_constant_per_second": {"r²SCAN+rVV10": [-62.7, -47.3, -36.9], "rev-vdW-DF2": [-49.1, -36.3, -27.6], "optB88-vdW": [-53.7, -40.0, -30.7], "spread": [13.6, 11.0, 9.3]}}, "log10_share_of_sites_taken_if_it_did_not_react": {"r²SCAN+rVV10": [0.0, 0.0, 0.0], "rev-vdW-DF2": [0.0, 0.0, 0.0], "optB88-vdW": [0.0, 0.0, 0.0], "spread": [0.0, 0.0, 0.0]}}, "reactions": [{"equation": "RuO₄ → RuO₃* + O*", "note": "By r²SCAN+rVV10 at 150 °C its product mostly falls back, so its rate rests on the assumed further step, and would be higher if that is quicker.", "vibrations": "from the clean face and estimated", "over_its_transition_state_from_the_bound_molecule": {"log10_prefactor_per_second_at_250_C": 13.2, "arrhenius_activation_energy_eV_at_250_C": {"r²SCAN+rVV10": 1.18, "rev-vdW-DF2": 1.29, "optB88-vdW": 1.15}, "log10_rate_constant_per_second": {"r²SCAN+rVV10": [-0.9, 1.8, 3.6], "rev-vdW-DF2": [-2.2, 0.7, 2.7], "optB88-vdW": [-0.6, 2.1, 3.9], "spread": [1.6, 1.4, 1.2]}}, "log10_reverse_rate_constant_per_second": {"r²SCAN+rVV10": [9.4, 9.9, 10.3], "rev-vdW-DF2": [9.5, 10.0, 10.4], "optB88-vdW": [9.6, 10.1, 10.4], "spread": [0.2, 0.2, 0.1]}, "log10_rate_of_first_reaching_its_product_per_site_per_second": {"r²SCAN+rVV10": [-0.9, 1.8, 3.5], "rev-vdW-DF2": [-2.2, 0.7, 2.7], "optB88-vdW": [-0.6, 2.1, 3.7], "spread": [1.6, 1.4, 1.0]}, "log10_rate_per_site_per_second": {"r²SCAN+rVV10": [-10.2, -8.1, -6.6], "rev-vdW-DF2": [-11.7, -9.3, -7.6], "optB88-vdW": [-10.1, -8.0, -6.6], "spread": [1.6, 1.3, 1.0]}}]}}, "run_times": ["annealing of the layer with the learned potential PET-MAD and D3(BJ), 2 runs (224 to 232 atoms): 470 to 488 s each on 16 vCPUs (Intel Xeon).", "search for the precursor's poses on the layer with the learned potential PET-MAD and D3(BJ), 2 runs (229 to 237 atoms): 1,064 to 1,443 s each on 16 vCPUs (AMD EPYC).", "search for the precursor's reaction in the layer with the learned potential PET-MAD and D3(BJ), 2 runs (229 to 237 atoms): 4,014 to 4,191 s each on 16 vCPUs (AMD EPYC).", "r²SCAN+rVV10 relaxation of a molecule in the DFT code, with the learned potential PET-MAD choosing the steps (5 atoms): 27 s on 8 vCPUs (AMD EPYC).", "r²SCAN+rVV10 single point of a molecule in the DFT code, with a search for lower electronic states (5 atoms): 35 s on 8 vCPUs (AMD EPYC).", "r²SCAN+rVV10 relaxation, with the learned potential PET-MAD choosing the steps, 9 runs (224 to 237 atoms): 196 to 1,281 s each on 16 vCPUs (AMD EPYC, Intel Xeon).", "anneals by molecular dynamics, and relaxations with a learned potential, and not DFT, 4 runs (229 to 237 atoms): 194 to 204 s each on one shared H100.", "r²SCAN+rVV10 single point, with a search for lower electronic states, 8 runs (224 to 237 atoms): 1,064 to 5,525 s each on 16 vCPUs (AMD EPYC, Intel Xeon).", "r²SCAN+rVV10 search for a saddle in the DFT code, with the learned potential PET-MAD choosing the steps, 3 runs (229 to 237 atoms): 1,571 to 4,319 s each on 16 vCPUs (AMD EPYC, Intel Xeon).", "rev-vdW-DF2 single point, with a search for lower electronic states, 4 runs (224 to 237 atoms): 864 to 1,923 s each on 16 vCPUs (Intel Xeon).", "optB88-vdW single point, with a search for lower electronic states, 3 runs (224 to 237 atoms): 599 to 2,228 s each on 16 vCPUs (AMD EPYC, Intel Xeon).", "rev-vdW-DF2 single point of a molecule in the DFT code, with a search for lower electronic states (5 atoms): 14 s on 8 vCPUs (AMD EPYC).", "optB88-vdW single point of a molecule in the DFT code, with a search for lower electronic states (5 atoms): 13 s on 8 vCPUs (AMD EPYC).", "rev-vdW-DF2 single point, with a search for lower electronic states, 4 runs (229 to 237 atoms): 403 to 1,127 s each on 32 vCPUs (AMD EPYC, Intel Xeon).", "optB88-vdW single point, with a search for lower electronic states, 5 runs (229 to 237 atoms): 570 to 1,158 s each on 32 vCPUs (Intel Xeon).", "a run of the DFT code that needed more memory (237 atoms): 910 s on 16 vCPUs (AMD EPYC).", "r²SCAN+rVV10 relaxation, with the learned potential PET-MAD choosing the steps, 2 runs (229 atoms): 683 to 919 s each on 32 vCPUs (Intel Xeon).", "r²SCAN+rVV10 single point, with a search for lower electronic states, 3 runs (229 atoms): 555 to 2,567 s each on 32 vCPUs (AMD EPYC, Intel Xeon).", "r²SCAN+rVV10 search for a saddle in the DFT code, with the learned potential PET-MAD choosing the steps (229 atoms): 8,628 s on 32 vCPUs (Intel Xeon)."]}